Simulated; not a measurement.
{"material": "amorphous Zr₈₅La₁₅ oxynitride with 20% N", "nominal_atomic_percent": {"La": 5.45, "N": 12.73, "O": 50.91, "Zr": 30.91}, "how_its_cells_were_made": "The learned potential PET-MAD-S 1.6 cooled 6 melts of about 100 atoms (starting temperature 3800 to 4400 K) at 84 to 290 K/ps, with its pressure corrected to DFT's, to 45% of their starting temperature, and then to 300 K in a few ps. VASP, in r²SCAN+rVV10 without spin, then relaxed each glass's atoms and volume at 0 K. Springs kept the hot anions from pairing. So fast a quench leaves more disorder than a real glass has, and the composition may really crystallise or unmix.", "cells": 6, "density": {"method": "The volume that VASP's r²SCAN+rVV10 gave after the learned potential's quench.", "known_error": "It was 4% from the measured density (root mean square) in 45 oxide glasses and dense films.", "g_per_cm3": 5.61}, "thermal_conductivity": {"method": "Calculated by the harmonic theory of Allen and Feldman, in r²SCAN+rVV10 without spin, by our plane-wave PAW DFT code. That relaxed each cell's atoms again at its volume, to 0.003 eV/Å, and found its force constants by perturbation theory, at 500 eV and Γ. They were interpolated to 4×4×4 wavevectors, with the long-ranged forces of the Born charges. A mode's diffusivity sums its couplings to the others by the heat flux, and we gave that sum's delta function a Gaussian's standard deviation of 1.1 meV, which is four spacings of the lower half of the modes. The modes have Bose–Einstein statistics, and the structure is frozen at every temperature. Anharmonicity, the long free paths of sound waves, any electrons' heat and a film's interfaces are left out.", "known_error": "It usually reads low, and it failed its check on films. For about 55 bulk oxide glasses at room temperature, it gave a median 0.8 of the measured value, and 0.65 to 1.1 for eight in ten. About a quarter of those were measured as diffusivities, which we multiplied by our own heat capacities. For 19 oxide and nitride films the median was 0.8 too, but that range was 0.5 to 1.6, and it predicted the changes between one laboratory's films no better than assuming none. In–Zn and In–Ga–Zn oxides read 0.45 to 0.75, and no oxide of Hf or Zr could be checked. Other temperatures are nearly unchecked, and the cold values can be much lower still, as Si₃N₄'s was at 100 K.", "numerical_tests": "In tests on three to fourteen oxide cells each, other k-points, a higher cutoff or HSE06 moved the value at 300 K by under 2%. Twice the atoms moved Al₂O₃'s by 2%, and SiO₂'s by −1 ± 8%. VASP's force constants, with our own sum, agreed within 3% in two cells.", "cautions": ["Some of these results are doubtful; see the notes after them."], "at_300_k_w_per_m_k": 0.918, "its_standard_error_over_the_cells": 0.01, "by_cell_at_300_k_w_per_m_k": {"1": 0.951, "2": 0.889, "3": 0.887, "4": 0.917, "5": 0.951, "6": 0.915}, "thermal_diffusivity_at_300_k_mm2_per_s": 0.388, "by_temperature_w_per_m_k": {"100 K": 0.456, "150 K": 0.64, "200 K": 0.769, "250 K": 0.857, "300 K": 0.918, "400 K": 0.993, "500 K": 1.03, "600 K": 1.06}, "notes_on_the_results": {"cautions": ["In cells 1 and 5, the Bragg reflections are near or over our limit for a glass, so there may be some crystalline order.", "In cell 2, some interpolated modes away from Γ are imaginary, and are left out."]}}, "minimum_thermal_conductivity": {"method": "Cahill and Pohl's formula, for comparison, with the speeds of sound from Voigt's averages of VASP's r²SCAN+rVV10 elastic constants. For those a learned potential proposed how the ions follow a strain.", "known_error": "For about 75 oxides and nitrides, the value at 300 K was a median 1.0 times the measured one, and 0.7 to 1.6 for eight in ten. Such cells' Young's moduli average about a fifth under the measured ones, so the speeds are probably a tenth low.", "longitudinal_and_transverse_speeds_km_per_s": [5.64, 2.99], "at_300_k_w_per_m_k": 1.0, "at_high_temperature_w_per_m_k": 1.1}, "thermodynamics": {"method": "Our harmonic sums over the same r²SCAN+rVV10 modes of our DFT code, at constant volume.", "known_error": "They weren't checked against measurements. They leave out anharmonicity, expansion, the glass transition and the configurational entropy.", "heat_capacity_j_per_g_k": {"100 K": 0.172, "150 K": 0.264, "200 K": 0.334, "250 K": 0.385, "300 K": 0.422, "400 K": 0.467, "500 K": 0.492, "600 K": 0.507}, "vibrational_entropy_at_300_k_j_per_k_and_mole_of_atoms": 20.0, "zero_point_energy_mev_per_atom": 65.4}, "vibrations": {"method": "Our sums over the same harmonic r²SCAN+rVV10 modes and Allen–Feldman diffusivities of our DFT code, with the cells pooled. A participation ratio is 1 where all atoms share a mode's energy equally.", "known_error": "They weren't checked against measurements. In four cells of various glasses, VASP's wavenumbers agreed within about 5 cm⁻¹ (root mean square). So small a cell describes the lowest band poorly, and overstates a localised mode's participation ratio.", "columns": ["per cent of the modes", "their mean diffusivity in mm²/s", "per cent of the conductivity at 300 K", "their mean participation ratio at Γ", "per cent of the infrared intensity at Γ, by the Born charges of every cell"], "by_wavenumber_per_cm": {"0 to 50": [1.4, 1.036, 4.8, 0.14, 0.2], "50 to 100": [6.5, 0.583, 12.5, 0.23, 1.0], "100 to 150": [9.7, 0.481, 15.0, 0.3, 2.4], "150 to 200": [9.6, 0.448, 13.5, 0.37, 4.6], "200 to 250": [9.0, 0.395, 10.8, 0.41, 7.6], "250 to 300": [8.8, 0.35, 9.0, 0.42, 10.6], "300 to 350": [8.3, 0.317, 7.2, 0.41, 14.6], "350 to 400": [7.9, 0.315, 6.4, 0.39, 17.7], "400 to 450": [7.9, 0.321, 6.0, 0.36, 12.0], "450 to 500": [7.3, 0.307, 4.9, 0.34, 9.8], "500 to 550": [6.4, 0.284, 3.7, 0.32, 7.7], "550 to 600": [4.9, 0.266, 2.4, 0.29, 5.2], "600 to 650": [2.9, 0.216, 1.0, 0.25, 2.3], "650 to 700": [3.5, 0.271, 1.4, 0.25, 1.5], "700 to 750": [3.2, 0.23, 1.0, 0.19, 1.2], "750 to 800": [2.0, 0.131, 0.3, 0.1, 0.9], "800 to 850": [0.7, 0.07, 0.1, 0.04, 0.5], "850 to 900": [0.1, 0.129, 0.0, 0.02, 0.1]}}, "dielectric_response": {"method": "Perturbation theory in r²SCAN+rVV10 by our DFT code, on a shifted 2×2×2 mesh, with the ions' part from the harmonic modes at Γ. One soft mode can dominate that part in a cell, so these are medians over every cell.", "known_error": "These weren't themselves checked against measurements. In 356 oxide cells both constants were a median 2% above those of a method in VASP, whose static constant erred by about 25% against measured oxides. That one was 1.6 to 1.8 times too high for five of nine films with much La or Zr, and only 0.4 to 0.6 of the four highest measured constants, those of Nb₂O₅, SrTa₂O₆, LaLuO₃ and a bismuth borate.", "electronic_dielectric_constant": 5.25, "static_dielectric_constant": 28.2, "mean_born_charges_e": {"La": 4.34, "N": -3.33, "O": -2.7, "Zr": 5.04}}, "notes_on_the_results": {"remarks": ["1 of the 6 melts showed Bragg peaks at first, and ended amorphous only when cooled again, faster."]}, "run_times": ["r²SCAN+rVV10 relaxation, perturbation theory with a field and Allen–Feldman sums in our DFT code, 6 runs (96 to 102 atoms): 559 to 635 s each on 16 vCPUs (AMD EPYC)."]}